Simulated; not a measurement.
{"formula": "NaGaO2", "space_group": "Pna2_1", "property": "point defect", "of": {"defect": "Na on Ga's site"}, "method": {"name": "DD-RSH-CAM supercell at one k-point, with the atoms held where r²SCAN left them after a search in PBEsol, and corrected for its size", "program": "VASP 6.6.1, with our DFT code for the band gap and the permittivities, and pydefect 0.10.1 for the correction"}, "notes": ["Charges from +4 to −2 were calculated, in a supercell of 64 atoms whose images lie 10.5 Å apart. There, at one mean-value k-point, away from Γ, VASP relaxed 28 defect structures with PBEsol, and then, with r²SCAN, the best at each charge that the defect held. A relaxation stops, often at its first step in the second functional, once it is predicted to gain under 4 meV more in the first or 8 meV in the second, and that gain is counted. One that runs out of steps may have up to 50 meV left. The size correction (after Kumagai and Oba) uses a static permittivity of 5.3 to 6.8 by axis.", "In our tests on nine oxides of Zn, Cd or main-group metals, DD-RSH-CAM's gap was always wider than the measured one, by 0.7 eV on average. So this gap may be too wide, and levels may lie nearer one edge or both than is given.", "The remaining notes are on the crystal's structure and ground state.", "The gap in r²SCAN is typically 20 to 30% too narrow, by our tests."], "caution": "Some of these results are doubtful; see the notes after them.", "structure": {"cell": {"a": 5.516, "b": 7.189, "c": 5.284}, "sites": [["Na", "4a", 0.0673, 0.1225, 0], ["Ga", "4a", 0.0639, 0.6262, 0.0159], ["O", "4a", 0.0398, 0.5888, 0.3617], ["O", "4a", 0.1124, 0.1632, 0.4353]], "relaxed_in": "r²SCAN", "starting_structure": "a measured one from the Crystallography Open Database"}, "values": {"host_band_gap_eV": 6.95, "stable_charges": null, "transition_levels": [{"charges": "+3/+2", "above_valence_band_eV": null, "below_conduction_band_eV": null}, {"charges": "+2/+1", "above_valence_band_eV": null, "below_conduction_band_eV": null}, {"charges": "+1/-1", "above_valence_band_eV": null, "below_conduction_band_eV": null}, {"charges": "-1/-2", "above_valence_band_eV": 4.61, "below_conduction_band_eV": 2.35}]}, "ground_state": {"method": "r²SCAN", "program": "our DFT code", "energy_above_hull_meV_per_atom": 0, "magnetic_order": "none"}, "notes_on_the_results": {"notes": ["VASP then ran DD-RSH-CAM on six of the defect's structures and on the perfect cell, with the atoms held. Those are the states that were stable in r²SCAN or might become so, and the hybrid hasn't tested any other charge. The valence-band top is the perfect cell's highest level, moved by r²SCAN's step from its k-point to the true top, and the gap of 7.0 eV is DD-RSH-CAM's by our DFT code. DD-RSH-CAM's share of exact exchange falls from 100% at short range to 34% at long range, which is the inverse of the crystal's electronic permittivity, and is half way between at 0.4 Å.", "As the Fermi level rises through the gap, the defect's charge seems to go from +3 to +2, then +1, then −1, then −2. (+3/+2) isn't settled, and came out 2.01 eV above the valence-band top and 4.94 eV below the conduction-band bottom. (+2/+1) isn't settled, and came out 2.58 eV above the valence-band top and 4.38 eV below the conduction-band bottom. (+1/−1) isn't settled: at a charge of 0, a further hole may well be held like the one before it, but this method can't show by how much. Whatever that state's energy, the charges +1 and −1 cross 3.00 eV above the valence-band top and 3.96 eV below the conduction-band bottom, so the acceptor level is at least that deep. The charge of +1 may not be stable at all, since the state at a charge of 0 may lie lower. (−1/−2) lies 4.61 eV above the valence-band top and 2.35 eV below the conduction-band bottom.", "Counting from the valence-band top, the study from r²SCAN's energies, in HSE06's gap of 4.7 eV, has (+3/+2) at 0.27 eV; (+2/+1) at 0.70 eV; (+1/−1) unsettled at 1.18 eV; (−1/−2) at 3.44 eV. That puts (+3/+2) 4.39 eV, (+2/+1) 3.96 eV and (−1/−2) 1.22 eV below HSE06's conduction-band bottom. That study's energy at a charge of −1 isn't plain r²SCAN's, whose self-interaction tends to spread a carrier. The trapped hole's energy is taken from its orbital, as calculated in the same structure without that carrier. Not all of that study's levels are settled.", "At a charge of −2, it has 4 O at 2.13 to 2.16 Å, where Ga had 4 O at 1.85 Å. At a charge of −1, with one unpaired electron and 86% of the atoms' spin on one O, it has 4 O at 2.11 to 2.22 Å, where Ga had 4 O at 1.85 Å. At a charge of +1, with one unpaired electron and 73% of the atoms' spin on one O, it has 4 O at 2.11 to 2.39 Å, where Ga had 4 O at 1.85 Å (of which 1 O is now 3.05 Å away), and lies 1.0 Å off the site, and one O atom has moved 1.6 Å off its site, and two O have formed a bond of 1.41 Å. At a charge of +2, it has 3 O at 2.12 to 2.39 Å, where Ga had 4 O at 1.85 Å (of which 2 O are now 3.00 to 3.37 Å away), and lies 1.5 Å off the site, and one O atom has moved 2.0 Å off its site, and two O have formed a bond of 1.43 Å. At a charge of +3, with one unpaired electron and 85% of the atoms' spin on one O, it has 5 O at 2.25 to 2.64 Å, where Ga had 4 O at 1.85 Å (of which 2 O are now 3.43 to 3.73 Å away), and lies 2.1 Å off the site, and one O atom has moved 2.0 Å off its site, and two O have formed a bond of 1.39 Å.", "At a charge of +1, DD-RSH-CAM leaves a force of 4.4 eV/Å, net of any in the perfect cell, on an atom, so that state might gain up to some tenths of an eV by relaxing. With self-interaction taken out, the study in r²SCAN traps a hole 3.44 eV from the valence-band top, at a charge of −1. Methods can differ by half an eV or more on such a carrier, even on one structure.", "At a charge of +3 it has moved so far that it is really an interstitial beside a vacancy. This Na has no valence electron left to give once the defect's charge is −2, so at +2 the further holes are on the host's atoms. Only the nearest neighbours are listed, so longer bonds may be left out."], "on_the_method": {"known_error": "This sort of defect wasn't checked systematically, but donors' levels deeper than 0.1 eV were 0.4 eV from measured ones on average, and anion vacancies' 0.2 eV."}}, "run_times": {"this_property": ["Our DFT code, r²SCAN DFPT permittivity and Born charges with their ground state (16 atoms, 48 k-points, further k-points of its own for the field's response): 19 s on 16 vCPUs (Intel Xeon).", "Our DFT code, RPA@r²SCAN dielectric matrix at one q-point with its ground state (16 atoms, 2 k-points, 874 empty bands, 150 eV screening cutoff): 11 s on 16 vCPUs (AMD EPYC).", "Our DFT code, DD-RSH-CAM single point (16 atoms, 36 k-points): 54 s on 16 vCPUs (AMD EPYC).", "Our DFT code, DD-RSH-CAM's screened stand-in single point with band energies (16 atoms, 36 k-points, bands at 1 k-point): 53 s on 16 vCPUs (AMD EPYC).", "Our DFT code, r²SCAN single point (16 atoms, 48 k-points): 7 s on 4 vCPUs (AMD EPYC).", "Our DFT code, HSE06 single point with band energies (16 atoms, 36 k-points, bands at 1 k-point): 28 s on 16 vCPUs (Intel Xeon).", "Our DFT code, r²SCAN single point with band energies (16 atoms, 96 k-points, bands at 4 k-points): 17 s on 4 vCPUs (Intel Xeon 6975P-C).", "Our DFT code, r²SCAN DFPT Γ-point phonons, permittivity and Born charges with their ground state (16 atoms, 48 k-points, further k-points of its own for the field's response): 1.7 min on 4 vCPUs (Intel Xeon 6975P-C).", "pydefect, finite-size charge corrections, 41 runs: 2 to 4 s each on 4 vCPUs, summing to 1.7 min.", "Its runs, timed or not, include those on the perfect crystal, and the semilocal search for the defect's structures."]}}